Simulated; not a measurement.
{"formula": "YHf3Ru4", "space_group": "R-3m", "property": "orbital make-up of the electronic states", "method": {"name": "r²SCAN, with Löwdin's projections of the states", "program": "our DFT code", "known_error": "In our tests on 61 crystals, our DFT code and VASP agreed within 0.05 eV on a centre and 1 point on a share nine times in ten, but another choice of orbitals often changes a share by 10 to 60% of itself, and typically moves a centre by 0.1 eV, or by 0.3 for an early metal's d and 0.7 for a metal's p."}, "notes": ["Our DFT code projects the states on free atoms' orbitals, made orthogonal by Löwdin's method, and our own script averages over energy, so counts and shares are approximate.", "A shell's centre is the mean energy of the middle 80% of its filled states, over all its element's atoms, and its marks are the means around their 10% and 90% points. Its count includes its share of the bonds, so a formally empty shell has one too.", "Energies are from the Fermi level, and states are counted down to −12 eV, or −17 for Y 4d and Hf 5d. A shell may have gaps between its marks, so its centre is a mean and needn't be a level. Weight in a distant band can pull a mark far out, and the centre too.", "Densities of states are of both spins, and are converged to about 5%, except beside narrow peaks and in dips. Those at the Fermi level are averaged over about 0.1 eV, so beside a steep edge they take in its tail.", "The rest of the states lies in shells that aren't named, such as most elements' outer s, or in no orbital, as between the atoms. Most metals' empty p shells aren't projected on, so their neighbours' counts and shares take in part of that weight.", "The d shell of Y is wide enough to take in part of the neighbours' states, so its weight in the filled states and at the Fermi level can be too high.", "These states are calculated without spin–orbit coupling, which would split Hf 5d."], "values": {"filled_shells": {"Y 4d": {"electrons_per_atom": 2.2, "centre_eV": -2.47, "lower_mark_eV": -4.2, "upper_mark_eV": -0.8}, "Hf 5d": {"electrons_per_atom": 2.8, "centre_eV": -2.62, "lower_mark_eV": -4.2, "upper_mark_eV": -0.9}, "Ru 4d": {"electrons_per_atom": 7.4, "centre_eV": -2.32, "lower_mark_eV": -3.9, "upper_mark_eV": -1.1}}, "states_at_the_fermi_level_per_eV_per_atom": 0.24, "mean_states_per_eV_per_atom_in_ranges_from_the_fermi_level": {"−1.5 to 0 eV": 0.86, "−0.3 to 0 eV": 0.29, "0 to 0.3 eV": 0.21, "0 to 1.5 eV": 0.48}, "shares_at_the_fermi_level_percent": {"Ru 4d": 37, "Hf 5d": 27, "Y 4d": 7, "the rest": 28}, "states_at_the_fermi_level_per_eV_per_atom_of_its_element": {"Y 4d": 0.14, "Hf 5d": 0.17, "Ru 4d": 0.18}}, "structure": {"cell": {"a": 4.616, "c": 22.723}, "sites": [["Y", "3a", 0, 0, 0], ["Hf", "3b", 0, 0, 0.5], ["Hf", "6c", 0, 0, 0.2485], ["Ru", "6c", 0, 0, 0.128], ["Ru", "6c", 0, 0, 0.3787]], "relaxed_in": "r²SCAN", "starting_structure": "a calculated one from the Alexandria database"}, "ground_state": {"method": "r²SCAN", "program": "our DFT code", "energy_above_hull_meV_per_atom": 21, "magnetic_order": "none"}, "notes_on_the_results": {"notes": ["Within 1.5 eV of the Fermi level the density of states, per eV and atom and averaged over about 0.1 eV, is highest (2.10) at the lower end of that range. Within 1.5 eV of the Fermi level it is lowest (0.16) at +0.55 eV."]}, "run_times": {"this_property": ["Our DFT code, r²SCAN single point with density of states (8 atoms, 9×9×9 k-mesh, 17×17×17 k-mesh for the density of states): 38 s on 16 vCPUs (AMD EPYC)."]}}